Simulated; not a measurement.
{"formula": "CdBrCl", "space_group": "P3m1", "property": "orbital make-up of the electronic states", "method": {"name": "r²SCAN+rVV10, with Löwdin's projections of the states", "program": "our DFT code", "known_error": "In our tests on 61 crystals, our DFT code and VASP agreed within 0.05 eV on a centre and 1 point on a share nine times in ten, but another choice of orbitals often changes a share by 10 to 60% of itself, and typically moves a centre by 0.1 eV, or by 0.3 for an early metal's d and 0.7 for a metal's p."}, "notes": ["Our DFT code projects the states on free atoms' orbitals, made orthogonal by Löwdin's method, and our own script averages over energy, so counts and shares are approximate.", "A shell's centre is the mean energy of the middle 80% of its filled states, over all its element's atoms, and its marks are the means around their 10% and 90% points. Its count includes its share of the bonds, so a formally empty shell has one too.", "In our tests against measurement (in arXiv:1505.05245 and arXiv:2007.11150), r²SCAN put the d states of Zn and Cd 1.6 to 3.2 eV too high.", "Energies are from the valence-band top, and states are counted down to −17 eV. A shell may have gaps between its marks, so its centre is a mean and needn't be a level. Weight in a distant band can pull a mark far out, and the centre too.", "The shares of the highest filled and the lowest empty state are means over any states that are degenerate with them. Those within 0.3 eV can differ, since a flatter band nearby can outweigh that state.", "These states are calculated without spin–orbit coupling, which would split Br 4p.", "The remaining notes are on the crystal's structure and ground state.", "The gap of a halide in r²SCAN+rVV10 is typically 25 to 35% too narrow, by our tests."], "caution": "Some of these results are doubtful; see the notes after them.", "structure": {"cell": {"a": 3.908, "c": 6.05}, "sites": [["Cd", "1a", 0, 0, 0], ["Br", "1b", "1/3", "2/3", 0.2634], ["Cl", "1c", "2/3", "1/3", 0.7672]], "relaxed_in": "r²SCAN+rVV10", "starting_structure": "a calculated one from the Alexandria database"}, "values": {"filled_shells": {"Cd 4d": {"electrons_per_atom": 10.0, "centre_eV": -6.89, "lower_mark_eV": -7.1, "upper_mark_eV": -6.6}, "Br 4p": {"electrons_per_atom": 5.6, "centre_eV": -1.27, "lower_mark_eV": -3.3, "upper_mark_eV": -0.2}, "Cl 3p": {"electrons_per_atom": 5.7, "centre_eV": -1.94, "lower_mark_eV": -3.7, "upper_mark_eV": -0.5}}, "shares_within_0.3_eV_of_the_valence_band_top_percent": {"Br 4p": 77, "Cl 3p": 18, "Cd 4d": 4, "the rest": 1}, "shares_within_0.3_eV_of_the_conduction_band_bottom_percent": {"Br 4p": 13, "Cl 3p": 8, "the rest": 79}, "shares_of_the_highest_filled_state_percent": {"Br 4p": 88, "Cl 3p": 7, "Cd 4d": 4, "the rest": 1}, "shares_of_the_lowest_empty_state_percent": {"Br 4p": 11, "Cl 3p": 7, "the rest": 82}}, "ground_state": {"method": "r²SCAN+rVV10", "program": "our DFT code", "energy_above_hull_meV_per_atom": 7, "magnetic_order": "none"}, "notes_on_the_results": {"notes": ["The rest of the states lies in shells that aren't named, such as most elements' outer s, or in no orbital, as between the atoms. At the conduction-band bottom it is so large that the named shells are a poor description. Most metals' empty p shells aren't projected on, so their neighbours' counts and shares take in part of that weight."]}, "run_times": {"this_property": ["Our DFT code, r²SCAN+rVV10 single point with density of states (3 atoms, 256 k-points, 2,304-point k-mesh for the density of states): 20 s on 4 vCPUs (Intel Xeon)."]}}